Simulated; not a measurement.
{"fragment": "CH3CH2O", "formula": "C2H5O", "covered_by": "(Cp)*, 3 in the cell, or 1.9 a nm²", "abbreviations": {"Cp": "cyclopentadienyl, C5H5"}, "face": "Ru(0001)", "about": "Part of a network of reactions for the thermal atomic layer deposition of Ru on itself. The slab was cut from the crystal at rev-vdW-DF2's lattice (a = 2.711, c = 4.276 Å), and is 6.4 Å thick, with its lowest 50% of atoms held. In rev-vdW-DF2's tests of this slab with Cl, CO and an adatom, a finer k-mesh than the energies' moved an energy of adsorption by up to 0.01 eV (0.5%), a wider cell (where the site was the same) by 0.01 eV (0.6%), and more held layers by 0.07 eV (3.3%), where the percentages are of those energies' mean size.", "method": "Plane-wave PAW DFT in our DFT code. rev-vdW-DF2 made the structures and vibrations, from starts that learned potentials proposed, and r²SCAN+rVV10, optB88-vdW and RPBE are single points on those structures. optB88-vdW is close kin to rev-vdW-DF2, so their agreement shows little. RPBE has no dispersion, so it binds large fragments too weakly, to the slab and to each other. A star marks what is adsorbed. Energies are electronic, with no zero-point energy unless they say so. PET-MAD ran with D3 dispersion. The slab is Ru100, with its lowest 50 atoms held, in a cell of 1.59 nm² by 25 Å, with a dipole correction. Its k-mesh is 2×2 shifted for structures and 3×3 shifted for energies, which are extrapolated from a Gaussian smearing of 0.2 eV. Each energy had a search for lower electronic states. rev-vdW-DF2's also tested for a magnet, and the other methods have spin only where it found one. In a bond or a structure the slab's atoms are marked (s) and the layer's (l), and z is from the slab's highest atom under the layer alone. Atoms count as bonded within 1.22 times the sum of their covalent radii plus 0.1 Å, and hollows of different stacking aren't told apart. Wavenumbers are with the slab held still, so by the reduced mass the stretch of a bond to one of its atoms is too low, by up to about half where that atom is much the lighter. The layer is held still too, so the stretch of a heavy atom's bond to one of its light atoms can be several times too low. The layer's copies are spectators, and whatever the equation names is added to them. Every structure has that same count, which stay whole on the slab but are arranged anew, and its energy is taken against the layer alone, as its own search arranged it, which needn't be the lowest way. What is added can squeeze the spectators into the rest of a small cell, which can cost more than on a wide face at this coverage. Only a metal atom that is added, bare or in a complex, may bond to spectators, and not if one of its ligands is their like. Any other bond to one counts as another species, and so as another step. Whether such a layer would form, or last at a process's temperature, isn't tested here.", "the_layer_alone_in_rev-vdW-DF2": {"copies_by_their_bonds": {"C to 1 Ru (×5)": 3}}, "known_errors": ["Against 9 binding energies of H, O and small molecules on Ru, Rh and Ir, derived from measurements, the mean absolute error was 0.33 eV (29% of the mean size) in rev-vdW-DF2, 0.49 (43%) in r²SCAN+rVV10, 0.33 (29%) in optB88-vdW and 0.29 (25%) in RPBE. In rev-vdW-DF2, all of them were too strong. RPBE's error is mostly that of NH₃ and two alkanes, which it binds too weakly or not at all. In rev-vdW-DF2, 7 differences between them of over 0.2 eV (0.61 on average) were 25% off, and 100% had the right sign. So rev-vdW-DF2 missed our pass mark (0.2 eV and 25%, with differences under 50% off and 85% right in sign). Trends between faces are barely tested. No measured case had a halogen, a precursor or a large ligand, or was on Mo or a compound.", "That check is of clean faces. Among spectators only two values were checked, water's binding among O on Ru and CO's barrier to burning among O on Rh (with 0.44 of a layer, against the measured 0.5), and the mean absolute error was 0.18 eV (20% of the mean size) in rev-vdW-DF2, 0.33 (37%) in r²SCAN+rVV10, 0.18 (21%) in optB88-vdW and 0.27 (30%) in RPBE. These are too few for a pass.", "A lower arrangement may exist. A fragment that is no step's reactant has seldom had such a start.", "Of 161 random states and tops on covered faces, a search twice as long from another seed found one lower by over 0.1 eV for 29 (18%), by 1.12 eV at most, and only a higher one for 25. It found one for 1 of the 2 that had none.", "In 14 random cases with no spin in the narrower cells, VASP's r²SCAN+rVV10 gave the saddles' heights over their two ends within 0.008 eV of this program's on average (1.0% of their mean size), and 0.04 eV at worst."], "search": "The learned potential PET-MAD relaxed 56 starts, and then 32 changes to the lowest. Some were set aside, as it bonded to a spectator (1 start). Another learned potential relaxed the lowest again. DFT relaxed 4 of the proposed structures.", "reaction": "2 CH4(g) + H2O(g) → CH3CH2O* + 2.5 H2(g)", "its_energy_eV": {"covered": {"rev-vdW-DF2": 0.9, "r²SCAN+rVV10": 0.95, "optB88-vdW": 0.78, "RPBE": 2.17, "range": "1.39 eV, 116% of their mean size (0.17 eV without RPBE)", "signs": "agree"}, "clean": {"rev-vdW-DF2": 0.7, "r²SCAN+rVV10": 0.72, "optB88-vdW": 0.62, "RPBE": 1.83}}, "rise_from_the_clean_face_eV": {"rev-vdW-DF2": 0.2, "r²SCAN+rVV10": 0.23, "optB88-vdW": 0.16, "RPBE": 0.33, "range": "0.17 eV, 74% of their mean size (0.07 eV without RPBE)", "signs": "agree"}, "in_rev-vdW-DF2": {"bonded": "O to 3 Ru", "bonded_on_the_clean_face": "O to 3 Ru", "bonds_to_the_slab_Å": {"O8–Ru(s)": [2.17, 2.18, 2.21]}, "own_bonds_Å": {"C1–H2": 1.1, "C1–H3": 1.1, "C1–H4": 1.1, "C1–C5": 1.52, "C5–H6": 1.1, "C5–H7": 1.11, "C5–O8": 1.43}, "bader_charge_e": -0.52, "bader_charges_e": {"C1": 0.01, "H2": 0.0, "H3": -0.0, "H4": 0.01, "C5": 0.5, "H6": 0.01, "H7": -0.0, "O8": -1.04}, "work_function_eV": {"the_layer_alone": 3.97, "with_it": 3.76}, "wavenumbers_cm-1": "53 75 93 180 221 289 303 477 793 870 1009 1070 1120 1249 1323 1348 1417 1426 1444 2886 2919 2927 2989 3004", "to_the_nearest_spectators_Å": ["H7–H(l) 2.48", "H3–H(l) 2.56", "H3–H(l) 2.95"], "structure_Å": "C1 0.00 0.00 3.36; H2 -0.03 0.04 4.46; H3 -0.83 0.61 2.96; H4 0.95 0.44 3.01; C5 -0.12 -1.44 2.89; H6 0.72 -2.04 3.26; H7 -1.07 -1.89 3.25; O8 -0.12 -1.51 1.46; Ru(s) -0.14 -3.06 -0.12; Ru(s) -1.46 -0.76 -0.09; Ru(s) 1.22 -0.76 -0.08; H(l) -1.35 -4.25 2.53; H(l) -3.33 0.33 2.49; H(l) 0.09 3.38 2.53"}, "notes": ["Some of the clean face's values are from a cell of another width."], "run_times": ["a search for a fragment's layers with the learned potential PET-MAD (180 atoms): 3,117 s on 16 vCPUs (AMD EPYC).", "anneals by molecular dynamics, and relaxations with a learned potential, and not DFT (130 atoms): 112 s on one shared H100.", "relaxations with a learned potential, and not DFT, 2 runs (130 to 138 atoms): 1 s each on one shared H100.", "rev-vdW-DF2 relaxation of a slab in our DFT code, 8 runs (130 to 138 atoms): 353 to 932 s each on 16 vCPUs (AMD EPYC).", "rev-vdW-DF2 single point on a slab in our DFT code, with a search for lower electronic states, 3 runs (130 to 138 atoms): 96 to 1,344 s each on 16 vCPUs (AMD EPYC).", "a search for a fragment's poses with the learned potential PET-MAD (108 atoms): 538 s on 16 vCPUs (AMD EPYC).", "a search for a fragment's poses among spectators with the learned potential PET-MAD (138 atoms): 540 s on 16 vCPUs (AMD EPYC).", "r²SCAN+rVV10 single point on a slab in our DFT code, with a search for lower electronic states, 2 runs (130 to 138 atoms): 556 to 622 s each on 16 vCPUs (AMD EPYC, Intel Xeon).", "optB88-vdW single point on a slab in our DFT code, with a search for lower electronic states, 2 runs (130 to 138 atoms): 99 to 154 s each on 16 vCPUs (AMD EPYC).", "RPBE single point on a slab in our DFT code, with a search for lower electronic states, 2 runs (130 to 138 atoms): 92 to 127 s each on 16 vCPUs (AMD EPYC).", "rev-vdW-DF2 force constants of an adsorbate by finite differences in our DFT code, 2 runs (138 atoms): 1,160 to 1,183 s each on 16 vCPUs (AMD EPYC, Intel Xeon)."]}